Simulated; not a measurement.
{"formula": "ScHf5Fe6", "space_group": "Immm", "property": "Bader charges", "method": {"name": "r²SCAN, with Bader's analysis of the density", "program": "our DFT code", "known_error": "In our tests on over 100 crystals, our DFT code's and VASP's mean charges of an element differed by 0.01 e in the median, and by about 0.3 e at most, in perchlorates, where our DFT code's match a calculation with all the electrons."}, "notes": ["A Bader charge is not an oxidation state: in a salt it's usually smaller, and in an alloy it also counts how the atoms share the space.", "Our own script averages the atoms' charges, and gives any maximum of the density on a bond between two like atoms of a non-metal or metalloid to those atoms.", "Electrons between the atoms, as in an electride, count as an atom's unless the density has a maximum there.", "The values leave out spin–orbit coupling.", "The remaining notes are on the crystal's structure and ground state.", "r²SCAN puts the magnetic metals Cr, Fe and Co too low in energy beside many of their compounds, so one that has been made can seem unstable, most of all where that element is among its competing phases."], "structure": {"cell": {"a": 4.408, "b": 6.235, "c": 13.224}, "sites": [["Sc", "2a", 0, 0, 0], ["Hf", "2d", 0.5, 0, 0.5], ["Hf", "4i", 0, 0, 0.3331], ["Hf", "4j", 0.5, 0, 0.1647], ["Fe", "4h", 0, 0.2457, 0.5], ["Fe", "8l", 0, 0.2522, 0.1683]], "relaxed_in": "r²SCAN", "starting_structure": "a calculated one from the Alexandria database"}, "values": {"mean_charges_e": {"Sc": 1.46, "Hf": 1.32, "Fe": -1.34}, "mean_basin_volumes_Å3": {"Sc": 10.0, "Hf": 13.6, "Fe": 17.3}}, "ground_state": {"method": "r²SCAN", "program": "our DFT code", "energy_above_hull_meV_per_atom": 95, "magnetic_order": "none"}, "run_times": {"this_property": ["Our DFT code, r²SCAN single point with Bader charges (12 atoms, 480 k-points): 79 s on 4 vCPUs (AMD EPYC)."]}}